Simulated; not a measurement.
{"formula": "ScNi4Sn6", "space_group": "I-42m", "property": "plasma frequency and Fermi velocity", "method": {"name": "r²SCAN", "program": "The DFT code and BoltzTraP2 26.3.1", "known_error": "In our tests on 28 metals, its plasma frequencies missed the measured ones by 13% in the median and were mostly too high, most of all in the magnets Fe and FeSn, at 1.7 and 2.6 times the measured."}, "notes": ["BoltzTraP2 interpolated the bands from 641 irreducible k-points. The sums over the Fermi surface are at 300 K, without spin–orbit coupling. The plasma frequency is Drude's, unscreened. All electrons are taken to have one mean free path λ, which isn't calculated. Correlations that make electrons heavier are left out.", "The remaining notes are on the crystal's structure and ground state.", "r²SCAN puts grey tin, the reference for Sn, about 0.1 eV per atom too far below white tin, the metal (against the real difference in Mehl et al., arXiv:2010.07168). So a metal's formation energy can be about 0.1 eV too high for each Sn atom, as our fit to measured intermetallics also finds, with a wide scatter. That changes its energy above the hull only where elemental Sn is a competing phase."], "values": {"plasma_frequency_eV": 3.68, "rms_fermi_velocity_1e5_m_per_s": 4.57, "resistivity_times_mean_free_path_1e-16_ohm_m2": 17.8, "lowest_plasma_frequency_eV": 2.79, "highest_plasma_frequency_eV": 4.06, "resistivity_times_mean_free_path_along_best_axis_1e-16_ohm_m2": 14.7, "resistivity_times_mean_free_path_along_worst_axis_1e-16_ohm_m2": 30.7}, "structure": {"cell": {"a": 6.734, "c": 9.221}, "sites": [["Sc", "2a", 0, 0, 0], ["Ni", "8i", 0.1834, 0.1834, 0.4343], ["Sn", "4c", 0, 0.5, 0], ["Sn", "8i", 0.1622, 0.1622, 0.7139]], "relaxed_in": "r²SCAN", "starting_structure": "a calculated one from the Open Quantum Materials Database"}, "ground_state": {"method": "r²SCAN", "program": "dft", "energy_above_hull_meV_per_atom": 102, "magnetic_order": "none"}, "notes_on_the_results": {"notes": ["The plasma frequency is 4.06 eV in the ab plane and 2.79 along c, with a root mean square of 3.68. On their own k-mesh, these sums have 0.47 states per eV and atom at the Fermi level.", "The resistivity times λ is 14.7 × 10⁻¹⁶ Ω m² in the ab plane and 30.7 along c, with a harmonic mean of 17.8."]}, "run_times": {"this_property": ["r²SCAN single point with band energies (11 atoms, 192 k-points, bands at 40 k-points): 30 s on 4 vCPUs (Intel Xeon).", "r²SCAN single point with band energies, 6 runs (11 atoms, 192 k-points): from 17 s (bands at 102 k-points) to 48 s (bands at 320 k-points) on 16 vCPUs, summing to 2.7 min.", "BoltzTraP2, band interpolation and Boltzmann transport, 4 runs (11 atoms, 7 bands): from 5 s (40 irreducible k-points) to 10 s (641 irreducible k-points) on 4 vCPUs (AMD EPYC), summing to 29 s.", "Together these used 47 vCPU-minutes."]}}